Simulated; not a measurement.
{"formula": "MnTiO3", "space_group": "R3c", "property": "piezoelectric response", "method": {"name": "r²SCAN+U (U = 1.7 eV on Mn and 1.4 eV on Ti), from the Berry phases and stresses of strained cells, the Born charges and the vibrations at Γ, at 0 K, with those charges from Berry phases, and with the electronic permittivity in HSE06, in its magnetic order", "program": "dft", "known_error": "In our tests of r²SCAN on three crystals like wurtzite, d₃₃ was 2 to 20% from the measured one, and a soft crystal's coefficients, or those whose electrons' and atoms' parts largely cancel, can be much further off; none of those tests was on a magnet."}, "notes": ["Perturbation theory here doesn't take r²SCAN with spin, so the electronic permittivity, on which k² and g rest in part, is HSE06's. In our tests HSE06's electronic permittivity was 5% below the measured one in MnO, and 7 to 25% below PBEsol+U's in four oxides.", "The coefficients are the independent ones of one domain, in Voigt's notation, with x along a and y in the plane of a and b. e is for a held strain, and d for a free crystal.", "The remaining notes are on the crystal's structure and ground state.", "The measured crystal that matches it was made under high pressure, and may be only metastable at normal pressure.", "A real form can lie above another if it is made at high pressure or temperature. DFT can also misrank two forms, as r²SCAN puts rutile above anatase, and hcp Co above bcc.", "In our tests on oxides of divalent Mn or Ni, the gap in r²SCAN with a U was mostly too narrow, by up to 1.8 eV.", "r²SCAN+U can choose the wrong magnetic order, or give one to a crystal that really has none."], "caution": "The crystal's structure or ground state is in some doubt; see the notes after the results.", "values": {"largest_longitudinal_e_C_per_m2": 3.43, "largest_longitudinal_d_pC_per_N": 23.0, "largest_shear_d_pC_per_N": 44.1, "size_of_hydrostatic_d_pC_per_N": 12.1, "largest_longitudinal_g_mV_m_per_N": 68.4, "largest_thickness_coupling_k2_percent": 17.3, "largest_shear_thickness_coupling_k2_percent": 27.6, "largest_clamped_film_e31f_C_per_m2": 2.63, "largest_harvesting_figure_GPa": 19.2, "e_C_per_m2": {"e15": 2.24, "e22": 1.16, "e31": 1.06, "e33": 3.01}, "d_pC_per_N": {"d15": 38.9, "d22": 10.4, "d31": -0.9, "d33": 13.8}, "elastic_constants_GPa": {"C11": 320, "C12": 147, "C13": 106, "C33": 231, "C44": 66.3, "C14": 16.3}}, "structure": {"cell": {"a": 5.203, "c": 13.777}, "sites": [["Mn", "6a", 0, 0, 0], ["Ti", "6a", 0, 0, 0.2219], ["O", "18b", 0.0568, 0.342, 0.2851]], "relaxed_in": "r²SCAN+U (U = 1.7 eV on Mn and 1.4 eV on Ti)", "starting_structure": "a measured one from the Crystallography Open Database"}, "ground_state": {"method": "r²SCAN+U", "program": "dft", "energy_above_hull_meV_per_atom": 37, "magnetic_order": "antiferromagnetic"}, "notes_on_the_results": {"notes": ["The longitudinal e is largest in size along (x, y, z) = (0.00, 0.71, 0.71), at +3.43 C/m². Of that, −0.13 comes from the electrons with the atoms held, and +3.56 from the atoms' shifts.", "A plate's most nearly longitudinal thickness vibration has a coupling k² of up to 17.3%, with the plate's normal along (x, y, z) = (0.00, 0.54, 0.84). Along it, the static permittivity with the cell held is 25.8, and the stiffness against stretching is 233 GPa. A shear thickness vibration's k² is up to 27.6%, with the normal along a. Its motion is along (x, y, z) = (0.00, −0.53, 0.85), with an e of 2.52 C/m² in size and a stiffness at zero field of 57.3 GPa. The static permittivity along that normal is 32.8.", "In a film that its substrate holds in the plane, the transverse coefficient e₃₁,f, which is the charge on its faces for a stretch in the plane, is up to 2.63 C/m² in size, with the film's normal along (x, y, z) = (0.00, 0.98, 0.19). With that normal, e₃₁,f is −2.63 C/m² for a stretch along (x, y, z) = (1.00, 0.00, 0.00), against −1.23 for one across that. Of the −2.63, +0.29 comes from the electrons with the atoms held, and −2.92 from the atoms' shifts. The harvesting figure e₃₁,f²/ε is up to 19.2 GPa, with the normal along (x, y, z) = (0.00, 0.96, 0.26), where e₃₁,f is 2.62 C/m² in size and the film's relative permittivity is 40.2.", "In size, the largest longitudinal d is 23.0 pC/N, along (x, y, z) = (0.00, 0.82, 0.57). The largest voltage coefficient g of a plate with electrodes on its faces, which is d over the free crystal's permittivity, both along its normal, is 68.4 mV m/N, along (x, y, z) = (0.00, 0.69, 0.73). The largest shear coefficient of any cut is 44.1 pC/N in size, with the field along a, and the shear in a plane that contains the field. The hydrostatic coefficient, which is the polarisation that an equal pressure on all sides gives, is 12.1 pC/N in size. For a field along the polar axis, in whichever sense gives the larger result, the least of the three principal strain coefficients is −0.9 pC/N.", "For comparison, the crystal was relaxed again and calculated wholly in PBEsol, with a U of 3.9 eV on Mn. Its volume there is 0.7% smaller. That gives a largest longitudinal e of 3.63 C/m² and d of 27.6 pC/N. That relaxation, and any run in PBEsol with phonons or Berry phases, count in this record's times, but not in its values.", "The remaining notes are on the crystal's structure and ground state.", "The crystal lies 37 meV per atom above another structure of this formula, a measured one (COD 9007384) in space group R-3."]}, "run_times": {"this_property": ["r²SCAN+U finite-difference Γ-point phonons with their ground state (10 atoms, 5×5×5 k-mesh, spin-polarised): 4.8 min on 16 vCPUs (AMD EPYC).", "r²SCAN+U single point with Berry-phase polarisation, 6 runs (10 atoms, spin-polarised): from 51 s to 1.8 min (both of those: 5×5×5 k-mesh) on 4 vCPUs (AMD EPYC), summing to 8.7 min.", "r²SCAN+U single point with Berry-phase polarisation, 10 runs (10 atoms, 6×6×6 k-mesh, spin-polarised): 38 to 47 s each on 16 vCPUs (AMD EPYC), summing to 7.2 min.", "HSE06 single point (10 atoms, 50 k-points, spin-polarised): 27 s on 16 vCPUs (AMD EPYC).", "HSE06 DFPT permittivity and Born charges with their ground state (10 atoms, 50 k-points, spin-polarised): 5.8 min on 16 vCPUs (AMD EPYC).", "PBEsol+U single point, 2 runs (10 atoms, spin-polarised): 15 s (108 k-points) and 15 s (7×7×7 k-mesh) on 4 vCPUs.", "PBEsol+U relaxation (10 atoms, 108 k-points, spin-polarised, 6 steps): 11 s on 4 vCPUs (Intel Xeon 6975P-C).", "PBEsol+U single point with band energies, 3 runs (10 atoms, 7×7×7 k-mesh, spin-polarised): from 17 s (bands at 92 k-points) to 27 s (bands at 37 k-points) on 4 vCPUs (Intel Xeon), summing to 69 s.", "PBEsol+U DFPT Γ-point phonons, permittivity and Born charges with their ground state (10 atoms, 162 k-points, 648-point k-mesh for the field's response in a reduced basis, 2,592-point k-mesh for the sum of the electric susceptibility, spin-polarised): 7.4 min on 16 vCPUs (AMD EPYC).", "PBEsol+U single point with Berry-phase polarisation, 5 runs (10 atoms, 5×5×5 k-mesh, spin-polarised): 42 to 85 s each on 4 vCPUs (AMD EPYC), summing to 5.7 min.", "Together these used 7.9 vCPU-hours."]}}